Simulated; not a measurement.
{"formula": "SiC", "space_group": "P6_3mc", "property": "elastic stiffness", "method": {"name": "r²SCAN, from the stresses under strains of about 1% with the atoms relaxed, at 0 K", "program": "dft", "known_error": "In our tests of r²SCAN on semiconductors and insulators without moments, the bulk modulus was typically 6% from the measured one (167 crystals), and the shear modulus 4%, mostly too high (57)."}, "notes": ["The constants are the independent ones, in Voigt's notation, with x along a and y in the plane of a and b.", "The first three moduli are a polycrystal's, as Hill's means of Reuss's and Voigt's bounds, and they give the sound speeds and the Debye temperature. The hydrostatic bulk modulus is a single crystal's, in the limit of zero pressure. The minimum conductivity is Cahill's estimate of what vibrations alone would carry in the same solid fully disordered, at high temperature, and isn't the crystal's.", "An elastically stable crystal can still have unstable vibrations.", "The remaining notes are on the crystal's structure and ground state.", "The gap in r²SCAN is typically 20 to 30% too narrow, by our tests."], "caution": "The crystal's structure or ground state is in some doubt; see the notes after the results.", "values": {"bulk_modulus_GPa": 228, "shear_modulus_GPa": 203, "young_modulus_GPa": 469, "poisson_ratio": 0.16, "elastically_stable": true, "elastic_constants_GPa": {"C11": 524, "C12": 110, "C13": 51.5, "C33": 575, "C44": 174}, "density_g_per_cm3": 3.22, "hydrostatic_bulk_modulus_GPa": 228, "bulk_modulus_bounds_GPa": [228, 228], "shear_modulus_bounds_GPa": [200, 205], "universal_anisotropy_index": 0.12, "bulk_over_shear_modulus": 1.12, "young_moduli_along_x_y_z_GPa": [498, 498, 567], "linear_compressibilities_along_x_y_z_per_TPa": [1.46, 1.46, 1.48], "longitudinal_sound_speed_km_per_s": 12.4, "transverse_sound_speed_km_per_s": 7.93, "mean_sound_speed_km_per_s": 8.72, "debye_temperature_K": 1191, "minimum_lattice_thermal_conductivity_W_per_m_K": 3.3}, "measured": ["Measured on SiC (phase not stated): Debye temperature 1200 K (298 K).", "Measured on SiC (3C, F-43m): Debye temperature 1200 K (quoted as acoustic-phonon Debye temperature, approximate).", "Measured on SiC (3C, F-43m): Debye temperature 1200 K (300 K).", "Measured on SiC (α, P63mc): Poisson's ratio 0.19 (ceramic).", "Measured on SiC (4H, P63mc): Poisson's ratio 0.14 (single crystal, 298 K).", "Measured on SiC (6-layer polytype, P63mc): Young's modulus 421 GPa (ceramic, 298 K, densified with 0.5 wt% B4C and 2 wt% C, mostly 6H with some 15R).", "Measured on SiC (phase not stated): Young's modulus 450 GPa (ceramic, 298 K).", "Measured on SiC (α (6H), P63mc): Young's modulus 450 GPa.", "Measured on SiC (zinc-blende (B3, 3C), F-43m): bulk modulus 228 GPa (powder, 300 K, in situ synchrotron XRD).", "Measured on SiC (3C, F-43m): bulk modulus 227 GPa (Raman).", "Measured on SiC (β, F-43m): bulk modulus 220 GPa.", "Measured on SiC (alpha, wurtzite, P63mc): density 3.21 g/cm³ (300 K).", "Measured on SiC (2H wurtzite, P63mc): density 3.2 g/cm³ (single crystal, X-ray density, X-ray diffraction).", "Measured on SiC (4-layer polytype, P63mc): density 3.21 g/cm³ (ceramic, sintered, mixed 4H/6H, powder with 0.6 wt% O).", "Measured on SiC (phase not stated): longitudinal speed of sound 12.18 km/s (ceramic, SiC-B grade, density 3.23 g/cm3).", "Measured on SiC (phase not stated): longitudinal speed of sound 12 km/s (ceramic, 298 K, hot-pressed).", "Measured on SiC (phase not stated): longitudinal speed of sound 12200 m/s (ceramic, ultrasonic pulse-echo).", "Measured on SiC (α, P63mc): shear modulus 179 GPa.", "Measured on SiC (phase not stated): shear modulus 200 GPa (ceramic).", "Measured on SiC (phase not stated): shear modulus 190 GPa (ceramic).", "Measured on SiC (phase not stated): transverse speed of sound 7.2 km/s (ceramic, armour-grade tile, density 3.155 g/cm3, ultrasonic).", "Measured on SiC (phase not stated): transverse speed of sound 7.5 km/s (ceramic, 298 K, hot-pressed).", "Measured on SiC (phase not stated): transverse speed of sound 7485 m/s (ceramic)."], "structure": {"cell": {"a": 3.078, "c": 40.289}, "sites": [["Si", "2a", 0, 0, 0], ["Si", "2a", 0, 0, 0.125], ["Si", "2a", 0, 0, 0.2501], ["Si", "2b", "1/3", "2/3", 0.0625], ["Si", "2b", "1/3", "2/3", 0.3125], ["Si", "2b", "1/3", "2/3", 0.4376], ["Si", "2b", "1/3", "2/3", 0.6876], ["Si", "2b", "1/3", "2/3", 0.8751], ["C", "2a", 0, 0, 0.0469], ["C", "2a", 0, 0, 0.1719], ["C", "2a", 0, 0, 0.297], ["C", "2b", "1/3", "2/3", 0.1095], ["C", "2b", "1/3", "2/3", 0.3594], ["C", "2b", "1/3", "2/3", 0.4844], ["C", "2b", "1/3", "2/3", 0.7346], ["C", "2b", "1/3", "2/3", 0.9221]], "relaxed_in": "r²SCAN", "starting_structure": "a calculated one from the Materials Project"}, "ground_state": {"method": "r²SCAN", "program": "dft", "energy_above_hull_meV_per_atom": 0, "magnetic_order": "none"}, "notes_on_the_results": {"notes": ["The remaining notes are on the crystal's structure and ground state.", "One structure of this formula that might lie lower, SiC (a second form in space group R3m, with 98 atoms in its primitive cell), went uncalculated, so the energy above the hull may be too low."]}, "run_times": {"this_property": ["r²SCAN relaxation in a fixed cell for the elastic constants, 5 runs (32 atoms, 100 k-points): from 9 s (1 step) to 33 s (4 steps) on 16 vCPUs (AMD EPYC), summing to 96 s."]}}